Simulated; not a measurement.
{"formula": "CsK2FeH6", "space_group": "I4/mmm", "property": "refractive index and optical absorption", "method": {"name": "r²SCAN by independent particles, moved to HSE06's gap, without excitons, local fields, phonons or spin–orbit coupling", "program": "dft", "known_error": "We have no test on magnets, and in our tests on 54 other crystals with direct gaps over 1.2 eV, it missed the refractive index measured below the gap by 3% on average."}, "notes": ["HSE06 can open a false gap in a magnetic chalcogenide, pnictide or intermetallic compound of V, Cr, Fe, Co or Ni that is really a metal, or make a real gap far too wide: in one of our tests three times the measured one.", "The onsets share the error of HSE06's gap. In our tests on 44 magnetic insulators of 3d metals, HSE06 missed the measured gap, mostly an edge of absorption, by 0.7 eV on average, and was usually too wide.", "The remaining notes are on the crystal's structure and ground state.", "r²SCAN can choose the wrong magnetic order, or give one to a crystal that really has none.", "r²SCAN puts the magnetic metals Cr, Fe and Co too low in energy beside many of their compounds, so this crystal's energy above the hull may be too high."], "caution": "Some of these results are doubtful; see the notes after them.", "values": {"refractive_index_at_long_wavelengths": 1.77, "electronic_permittivity": 3.14, "refractive_index_at_589_nm": 1.81, "birefringence_at_long_wavelengths": 0.002, "birefringence_at_589_nm": 0.004, "abbe_number": 27, "onset_of_direct_absorption_at_1_per_μm_eV": 4.34, "onset_above_band_gap_eV": 1.26, "onset_of_direct_absorption_at_10_per_μm_eV": 5.16, "direct_absorption_at_589_nm_per_μm": 0, "efficiency_of_an_ideal_solar_cell_0.5_μm_thick_by_direct_absorption_percent": 0.1}, "structure": {"cell": {"a": 5.739, "c": 9.253}, "sites": [["Cs", "2a", 0, 0, 0], ["K", "4d", 0, 0.5, 0.25], ["Fe", "2b", 0, 0, 0.5], ["H", "4e", 0, 0, 0.3244], ["H", "8j", 0.2218, 0.5, 0]], "relaxed_in": "r²SCAN", "starting_structure": "a calculated one, made by putting other elements into a structure from the Materials Project or the Crystallography Open Database and relaxing it with the learned potential PET-OMat"}, "ground_state": {"method": "r²SCAN", "program": "dft", "energy_above_hull_meV_per_atom": 33, "magnetic_order": "antiferromagnetic"}, "notes_on_the_results": {"notes": ["Every transition is moved up by 1.89 eV, which makes the least direct gap 3.08 eV, as in HSE06. That is also its band gap.", "The transition across r²SCAN's least direct gap is forbidden or nearly so: its Kane energy 2|p|²/m is under 0.01 eV. The first transition at that point whose mean Kane energy is 1 eV or more lies 2.26 eV higher.", "Direct absorption that is under 1 per μm, but can still matter in a thick piece, begins at the least direct gap of 3.08 eV.", "Some polarisation reaches 1 per μm at 4.03 eV, and at 4.38 eV all of them do, a spread of 0.34 eV. By axis, it is first reached at 4.38 eV across c and 4.03 eV along c. In between, the strongest absorption falls back to 1.2 per μm, at 4.24 eV.", "Up to 10 eV, the mean ε₂, smoothed by 0.1 eV, has peaks of 4.1 at 6.7 eV and 4.5 at 7.4 eV.", "Sunlight (AM1.5G) offers 1.5 mA/cm² above the band gap of 3.08 eV, of which a film 500 nm thick on a mirror, with no reflection at its front, absorbs 0.1. With only the radiative loss of a perfect absorber with that gap, a film's efficiency would be 0.1%. That is as uncertain as the absorption near the edge.", "The shift exceeds the gap that it corrects, so the strength of the absorption near the edge is uncertain. Where that absorption is strong, the index is uncertain too, even at long wavelengths. In a magnet one shift for all transitions is crude, and those within an ion's own shell, which colour many such crystals, are missing.", "The remaining notes are on the crystal's structure and ground state.", "Without a U, the gap in r²SCAN of a compound with moments on an open d shell can be several times too narrow."]}, "run_times": {"this_property": ["HSE06 single point with band energies (20 atoms, 32 k-points, bands at 1 k-point, spin-polarised): 24 s on 16 vCPUs (Intel Xeon).", "r²SCAN single point with independent-particle optics, 2 runs (20 atoms, 128 k-points, spin-polarised): 11 s (1 k-point for the optics, 37 empty bands) and 92 s (74 empty bands, k·p interpolation between the k-points) on 16 vCPUs (AMD EPYC).", "Together these used 34 vCPU-minutes."]}}